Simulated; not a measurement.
{"formula": "CsCeTeCl2", "space_group": "Cmcm", "property": "magnetic ground state among collinear orders", "method": {"name": "r²SCAN+rVV10", "program": "dft", "known_error": "On compounds of Ce, Yb and the actinides in our tests, it told rightly whether a magnet has a net moment or is an antiferromagnet in 29 of 41, and gave moments to 30 of 43 that have no magnetic order. Its competing phases and elements may have used any of our builds. Put on one zero, their energies agreed within 0.13 meV per atom in nine of ten, but about one magnetic run in fifty ended in another state."}, "notes": ["The moments are spins alone, and a site's is that within a sphere whose radius is about 0.4 of its atom's shortest bond.", "The values with spin–orbit coupling rest on a further run, with no atom moved and the spins started along c. All the others leave it out. A small change in Ce's spin doesn't show that the coupling matters little.", "r²SCAN leaves the 4f electron of trivalent Ce at the Fermi level, which can make an insulator a metal. A partly filled 4f shell has several states in r²SCAN, and a calculation can end in one that is up to 0.1 eV per atom above the lowest.", "Beside the open 4f shell of trivalent Ce, Eu or Yb, the gap in r²SCAN+rVV10 usually opens at the 4f levels, and was 4 to 8 times too narrow in our tests on five oxides.", "The moment on Ce is the spin alone, without the orbital moment, which opposes the spin and is usually larger."], "caution": "Some of these results are doubtful; see the notes after them.", "values": {"magnetic_order": "antiferromagnetic", "kind_of_order_is_decided_in_this_method": true, "net_moment_μB_per_formula_unit": 0.0, "site_moments_μB": {"Ce": [1.01, -1.01]}, "with_spin_orbit": {"sizes_of_spin_moments_μB": {"Ce": 1.0}}, "without_it_on_the_same_k_points": {"sizes_of_spin_moments_μB": {"Ce": 1.01}}, "list_of_orders": [{"order": "the ground state's order (spins opposed in half of the Ce–Ce pairs at 4.57 Å, all at 6.47 Å and half at 9.39 Å)", "energy_meV_per_magnetic_atom": -2.2}, {"order": "spins opposed in 3/4 of the Ce–Ce pairs at 4.57 Å, half at 6.47 Å and half at 9.39 Å", "energy_meV_per_magnetic_atom": -1.7}, {"order": "spins opposed in all of the Ce–Ce pairs at 4.57 Å, none at 6.47 Å and half at 9.39 Å", "energy_meV_per_magnetic_atom": -1.3}, {"order": "spins opposed in half of the Ce–Ce pairs at 4.57 Å, all at 6.47 Å and none at 9.39 Å", "energy_meV_per_magnetic_atom": -1.3}, {"order": "parallel spins", "energy_meV_per_magnetic_atom": 0}]}, "structure": {"cell": {"a": 4.568, "b": 18.215, "c": 9.151}, "sites": [["Cs", "4c", 0, 0.2815, 0.25], ["Ce", "4a", 0, 0, 0], ["Te", "4c", 0, 0.5041, 0.25], ["Cl", "8f", 0, 0.149, 0.5109]], "relaxed_in": "r²SCAN+rVV10", "starting_structure": "a calculated one from the Alexandria database"}, "ground_state": {"method": "r²SCAN+rVV10", "program": "dft", "energy_above_hull_meV_per_atom": 67}, "notes_on_the_results": {"notes": ["By their coarse meshes of k-points, the list's energies can be several meV off.", "Spins are opposed in half of the Ce–Ce pairs at 4.57 Å and in all at 6.47 Å. The spins form alternating (110) layers, 4.4 Å apart. The pairs that Te bridges at over 140° are Ce–Te–Ce at 6.47 Å (177°), all opposed.", "This is the lowest state found from ten collinear starts. The list's distances and energies, per Ce, are from rougher runs with fewer k-points, on the structure relaxed from parallel spins. With the full k-points, and relaxed only where that promised a gain, this state lies 1.3 meV per Ce below parallel spins. Relaxing this order promised next to no gain, so its structure is the one to which the parallel start relaxed. The list leaves out further states, from −1.3 up."]}}